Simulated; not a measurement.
{"formula": "Cs3TbY2S6", "space_group": "C2/m", "property": "relaxed structure and formation energy", "method": {"name": "r²SCAN+rVV10", "program": "our DFT code"}, "notes": ["A learned potential took the relaxation's first steps, and DFT finished it. No distortion of lower symmetry was looked for, except any that an order of spins or orbitals brings, so the crystal may be unstable against one.", "The hull is built from a list of measured and predicted phases of these elements, in the same method. Most of those were relaxed by a learned potential and then loosely by DFT, which in a few left the potential's cell as it was.", "A label such as Cs1 counts that element's sites, in the structure's order.", "The formation energy is relative to bcc Cs, hcp Tb (taken without spin, though weak 5d moments would lower that metal by about 20 meV per atom in r²SCAN with 4f frozen), hcp Y (ferromagnetic in r²SCAN+rVV10, unlike the real metal; the moments lower that metal by about 40 meV per Y atom) and orthorhombic S₈.", "Our list of phases has no other structure of this formula, so none was compared.", "Tb is calculated as trivalent, with its 4f electrons held in the core, so their moment and levels are left out. Its PAW file is pslibrary's, regenerated with an added f projector that was set by agreement with VASP.", "Holding 4f in the core leaves false steps in formation energy from one lanthanide to the next. The energy above the hull mostly cancels these steps. A frozen 4f shell overstates the lanthanides' contraction. In our r²SCAN tests against measured cells, insulators' volumes were typically 2% too large with Pr or Nd and 1 to 2% too small with Dy to Tm, against 0.5% too large with Y, La or Lu.", "The gap in r²SCAN+rVV10 is usually too narrow, but the 4f levels that are left out, above all Pr's and Tb's, can really lie inside a wide gap, and make the real one narrower still."], "values": {"formation_energy_eV_per_atom": -2.177, "energy_above_hull_meV_per_atom": 3, "band_gap_eV": 2.44, "gap_is_direct": false, "least_direct_gap_eV": 2.74, "density_g_per_cm3": 4.47, "volume_Å3_per_atom": 28.71, "magnetic_order_without_4f_moments": "none", "dimensions_of_bonding": 3, "is_polar": false, "nearest_neighbours_Å": {"Tb–S": 2.77, "Y–S": 2.77, "Cs–S": 3.46}, "neighbours": {"Cs1": "6 S at 3.46 Å", "Cs2": "6 S at 3.46 Å", "Tb": "6 S at 2.77 Å [TbS₆ octahedron, angles 85 to 95°]", "Y": "6 S at 2.77 Å [YS₆ octahedron, angles 85 to 94°]", "S1": "2 Y at 2.77 Å, 1 Tb at 2.77 Å and 3 Cs at 3.46 Å", "S2": "2 Y at 2.77 Å, 1 Tb at 2.77 Å and 3 Cs at 3.46 Å"}, "lowest_mixture_of_other_formulas": [{"formula": "CsYS2", "space_group": "P6_3/mmc", "share_of_atoms": 0.667, "formation_energy_eV_per_atom": -2.181, "structure_is_by_analogy": true}, {"formula": "CsTbS2", "space_group": "P6_3/mmc", "share_of_atoms": 0.333, "formation_energy_eV_per_atom": -2.178, "structure_is_from": "the Materials Project"}], "energy_above_that_mixture_meV_per_atom": 3}, "structure": {"cell": {"a": 7.042, "b": 12.197, "c": 8.36, "beta": 106.31}, "sites": [["Cs", "2a", 0, 0, 0], ["Cs", "4g", 0, 0.3335, 0], ["Tb", "2d", 0, 0.5, 0.5], ["Y", "4h", 0, 0.1667, 0.5], ["S", "4i", 0.227, 0, 0.6833], ["S", "8j", 0.2281, 0.333, 0.6833]], "relaxed_in": "r²SCAN+rVV10", "before_relaxation": {"source": "a calculated one from the Alexandria database", "space_group": "C2/m", "cell": {"a": 7.129, "b": 12.348, "c": 8.41, "beta": 106.41}, "sites": [["Cs", "2a", 0, 0, 0], ["Cs", "4g", 0, 0.3333, 0], ["Tb", "2d", 0, 0.5, 0.5], ["Y", "4h", 0, 0.1666, 0.5], ["S", "4i", 0.2267, 0, 0.682], ["S", "8j", 0.2277, 0.333, 0.682]]}}, "notes_on_the_results": {"notes": ["Through its 6 S, Tb shares edges with 6 Y. Through its 6 S, Y shares edges with 3 Tb and 3 Y. That count leaves out Cs.", "No moments survive from a start with parallel spins.", "The band gap is indirect, from Γ to the zone-boundary point k = (0.5, 0.5, −0.5). The least direct gap lies at a point near k = (0.5, 0.34, −0.48). Here k is in the reciprocal axes of the conventional cell."], "on_the_method": {"known_error": "On compounds with a large volume per atom in our tests, it missed measured formation enthalpies by 0.06 eV per atom and volumes by 1.7% on average. Its competing phases and elements may have used any of our builds. Put on one zero, their energies agreed within 0.13 meV per atom in nine of ten, but about one magnetic run in fifty ended in another state."}}, "run_times": {"relaxation_and_ground_state": ["The learned potential PET-OMat, first guess at the structure, which DFT may not use (12 atoms): 13 s on 4 vCPUs (Intel Xeon).", "Our DFT code, r²SCAN+rVV10 single point (12 atoms, 30 k-points, spin-polarised): 37 s on 4 vCPUs (Intel Xeon).", "Our DFT code, r²SCAN+rVV10 single point (12 atoms, 108 k-points): 11 s on 16 vCPUs (Intel Xeon).", "Our DFT code, r²SCAN+rVV10 relaxation (12 atoms, 30 k-points, 4 steps): 12 s on 16 vCPUs (Intel Xeon).", "Our DFT code, r²SCAN+rVV10 single point with band energies, 3 runs (12 atoms, 30 k-points): from 10 s (bands at 36 k-points) to 23 s (bands at 77 k-points) on 16 vCPUs (Intel Xeon), summing to 44 s.", "Our DFT code, r²SCAN+rVV10 single point with band energies, 2 runs (12 atoms, 30 k-points, bands at 17 k-points): 18 to 21 s each on 4 vCPUs (Intel Xeon).", "Together these used 24 vCPU-minutes."]}}